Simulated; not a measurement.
{"defect": "a vacancy of O", "place": "7.4 Å from the electrode's outer plane at interface 1, in the monoclinic HfO₂", "stack": "monoclinic HfO₂(001) between Ti₃AlC(001) electrodes", "series": ["A vacancy of O (3-fold in the interior), in a stack of monoclinic HfO₂(001) between Ti₃AlC(001) electrodes, by its depth"], "model": "The clean cell has 276 atoms and an area of 132 Å², with sides of 11.5 and 11.6 Å. It repeats the electrode and the oxide with no vacuum, so it's a shorted capacitor with two interfaces, whose outer planes of metal are 18.8 Å apart. The electrode is 5 atomic planes of cubic antiperovskite Ti₃AlC(001), ending in its planes of Ti and Al, as a stand-in for TiAlC. It's strained by −1.7% and −3.0% in the plane, to fit the oxide, which has r²SCAN's lattice. The oxide has its exact formula, with no further oxygen for the electrode. From interface 1 to 2, its planes of 10 cations have 10, 20, 20, 20, 20, 20 and 10 O atoms before, between and after them. The learned potential PET-MAD annealed its faces from 2200 K, with springs that kept the electrode whole and the layers from mixing. r²SCAN took the lowest of 2 such stacks, tried 14 local disturbances on it (none of the last round lowered it by over 0.06 eV), and relaxed its atoms and period. It is one model, and a real interface has many structures.", "method": "Plane-wave PAW DFT, with waves that fade out about a cutoff of 510 eV and end at 561, a shifted 2×2×1 k-mesh and 0.2 eV of Gaussian smearing, extrapolated to none. The meta-GGA r²SCAN and the screened hybrid HSE06 each relaxed all the atoms, and the meta-GGA LAK is a single point on r²SCAN's structures. Each functional's last run had a search for lower electronic states, and a free spin unless a note says otherwise. A hybrid gives the oxide the widest gap of these, and is the least suited to the metal. The learned potential PET-MAD relaxed 9 starts at this site. r²SCAN relaxed 1 of the resulting forms and the unrelaxed site, and then the lowest with its ions moved as for a higher and a lower charge. HSE06 began from r²SCAN's lowest, from any near rival of another charge, from the unrelaxed site, and with those moves if a level lay near the Fermi level. Before r²SCAN's lowest form was chosen, another learned potential relaxed 64 distortions of the best so far, which gave no new form to try. The lattice is the clean stack's. Every formation energy includes r²SCAN's step to a 4×4×1 mesh, which is +0.00 eV. The oxide's band edges are its bulk's in the same functional, lined up by the potential at its inner atoms. The cell is neutral, so any charge on the defect comes from the electrodes, whose Fermi level sets it. Every value is for this cell's 7.5 × 10¹³ defects per cm², with no correction to a lone defect. Inside the oxide that density favours smaller charges, lowers a positive defect's levels and raises a negative one's. No value has vibrations or temperature.", "known_errors": "Against 10 measured barriers for electrons, in stacks with stoichiometric interfaces, HSE06 was 1.34 eV off on average (42% of their size), mostly too low. That failed our check, as it did no better between like cases than predicting no change. Against 8 measured barriers for electrons, in stacks with oxidised interfaces, HSE06 was 0.80 eV off on average (25% of their size), mostly too low. That failed our check, as it did no better between like cases than predicting no change. A defect's shift of the barrier had the measured sign in 9 of 9 cases in HSE06, as a median over sites, though 7 of those medians were under 0.1 eV. No formation energy or size of a shift was checked. Where this model's barriers differ from a real gate's, a defect inside the oxide can take another charge there, and its energy differs by about its charge times that. In r²SCAN, doubling the cell's area (at one k-point) lowered the formation energies of charged defects inside the oxide by 0.07 to 0.21 eV in HfO₂ (four cases, averaging 3.5% of their mean size) and by 0.4 to 0.5 eV in SiO₂ (three, 23%). It moved two in amorphous Al₂O₃ by −0.1 and +0.7 eV, the second of which had rebuilt the small cell's glass, and two at an interface by up to 0.06 eV. A harder search, from other random starts, agreed within 0.02 eV in 22 of 23 sampled cases, and lowered one O vacancy in a glass by 1.4 eV (23%). Both used only PET-MAD. Further starts from another learned potential lowered 5 of 50 cases by over 0.1 eV, by a median of 0.4 eV (19%) and up to 4.8, and the method says whether this case had those. No search annealed, so a lower form can still be missed, above all in a glass.", "notes": ["With a free spin HSE06 makes a false magnet of this electrode (0.12 μB on its average atom), which its values here include.", "In LAK the spins of far atoms differ from the clean stack's, which adds noise to that energy."], "conventions": "A formation energy exchanges atoms with O₂ molecules. Edges and peaks count from the Fermi level, and the near atoms' places from the defect, with z rising through the oxide from interface 1 to 2. The barrier runs from the Fermi level to the oxide's conduction edge, and HSE06's is for its own relaxed stack. The bands' shift fades towards a far electrode because the two are shorted. A peak is one in the density of Kohn–Sham states on the oxide's atoms near the defect, between −5 and +2.8 eV, and isn't a charge transition level. An orbital of both spins that lay wholly on those atoms would count as two states. The defect's charge state counts from the clean site, and is inferred from the count of electrons, the spin and the electrode's gain of Bader electrons, where those agree. Other charge states are given if they were found within 0.7 eV in r²SCAN, or 0.35 in HSE06. The electrode's gain is a tenth to four fifths of the charge, since the oxide's polarisation offsets part of it, and its outer layer can take part. The energy of moving this site's O atom elsewhere is the vacancy's formation energy plus that of the O in its new place, in a separate cell with r²SCAN's structure, so the two don't interact. A negative scavenging energy means that the electrode's interior would take it. An O that is added at the interface often takes another's site and pushes that one along it or into the oxide, so its energy depends on this model's structure.", "the_site_in_the_clean_stack_in_r²SCAN": [{"atom": "O166", "bonds_angstrom": ["Hf 2.04", "Hf 2.06", "Hf 2.11"], "bader_charge": -1.34}], "formation_energy_eV": {"HSE06": 6.55, "LAK": 6.75, "r²SCAN": 6.82}, "inferred_charge_state": {"HSE06": "0", "LAK": "0", "r²SCAN": "0"}, "scavenging_energies_eV": {"between the electrode's inner atoms": {"HSE06": 2.56, "LAK": 2.9, "r²SCAN": 2.66}, "in a vacancy of C that the electrode already has": {"HSE06": 1.29, "LAK": 1.59, "r²SCAN": 1.19}}, "moving_its_O_to_the_nearer_interface_eV": {"HSE06": 1.19, "LAK": 1.2, "r²SCAN": 1.24}, "electron_barrier_of_the_clean_interface_eV": {"HSE06": 0.88, "LAK": 0.69, "r²SCAN": 0.57}, "agreement_of_the_functionals": {"formation_energy": "the same sign in all, with a spread of 0.27 eV, or 4% of its mean size"}, "relaxed_structure": {"HSE06": {"bonds_angstrom": {"Hf176": {"O181": 2.05, "O196": 2.11, "O185": 2.12, "O161": 2.13, "O155": 2.2, "O190": 2.38}, "Hf171": {"O180": 2.02, "O157": 2.12, "O151": 2.13, "O182": 2.13, "O152": 2.3, "O191": 2.31}, "Hf145": {"O136": 1.99, "O151": 2.04, "O155": 2.1, "O130": 2.13, "O125": 2.36, "O160": 2.37}}, "distances_across_the_vacancy_angstrom": {"Hf171–Hf145": {"now": 3.28, "clean": 3.32}, "Hf176–Hf145": {"now": 3.35, "clean": 3.43}, "Hf176–Hf171": {"now": 3.79, "clean": 3.89}}, "largest_move_of_a_host_atom_angstrom": {"within 5 Å": 0.1, "beyond": 0.04}, "near_atoms_angstrom": {"Hf176": [0.46, -1.75, 0.77], "Hf171": [-0.9, 1.77, 0.4], "Hf145": [1.0, 0.29, -1.83], "O155": [1.87, -1.36, -0.87], "O151": [0.14, 2.1, -1.43], "O196": [0.09, -0.69, 2.56], "O136": [-0.67, -0.42, -2.63], "O181": [-1.53, -2.05, 1.14], "O180": [0.82, 2.43, 1.25], "O152": [-2.6, 0.9, -0.88], "O182": [-2.19, 0.77, 1.78], "O160": [2.78, 1.17, -0.54], "O185": [2.34, -1.54, 1.74], "O161": [0.41, -3.45, -0.52], "Hf137": [-2.65, -0.73, -2.26], "Hf169": [3.64, -0.51, 0.42], "O147": [-2.27, -2.55, -1.45], "O157": [-1.77, 3.47, -0.52], "O125": [1.54, -1.18, -3.59], "O191": [-1.44, 3.23, 2.1], "O130": [2.35, 1.32, -3.13], "O190": [0.77, -3.72, 2.06]}}, "r²SCAN": {"bonds_angstrom": {"Hf176": {"O181": 2.05, "O196": 2.12, "O185": 2.12, "O161": 2.13, "O155": 2.19, "O190": 2.37}, "Hf171": {"O180": 2.02, "O157": 2.12, "O182": 2.13, "O151": 2.13, "O191": 2.31, "O152": 2.31}, "Hf145": {"O136": 2.0, "O151": 2.04, "O155": 2.1, "O130": 2.14, "O125": 2.35, "O160": 2.36}}, "distances_across_the_vacancy_angstrom": {"Hf171–Hf145": {"now": 3.29, "clean": 3.33}, "Hf176–Hf145": {"now": 3.35, "clean": 3.42}, "Hf176–Hf171": {"now": 3.79, "clean": 3.9}}, "largest_move_of_a_host_atom_angstrom": {"within 5 Å": 0.11, "beyond": 0.04}}}, "electrons": {"HSE06": {"oxide_edges_nearest_the_defect_in_the_clean_stack_eV": {"valence": -4.83, "conduction": 0.85}, "those_edges_as_the_layer_of_defects_shifts_them_eV": {"valence": -4.82, "conduction": 0.86}, "peaks_that_it_adds_in_that_gap": [{"eV": -1.53, "state": "filled", "states_on_the_near_atoms": 1.8, "mostly_on": ["Hf176", "Hf171", "Hf145"]}], "bader_electrons_gained_by_the_electrode": 0.0, "bader_charges": {"Hf176": 2.35, "Hf171": 2.43, "Hf145": 2.27}, "their_changes_from_the_clean_stack": {"Hf176": -0.42, "Hf171": -0.34, "Hf145": -0.5}, "spin_on_the_near_atoms_muB": 0.01, "shift_of_the_oxide's_bands_eV_by_distance_from_that_interface": {"4 Å": 0.0, "7 Å": 0.0, "10 Å": 0.0, "13 Å": 0.0, "15 Å": 0.0}}, "LAK": {"oxide_edges_nearest_the_defect_in_the_clean_stack_eV": {"valence": -4.11, "conduction": 0.7}, "those_edges_as_the_layer_of_defects_shifts_them_eV": {"valence": -4.1, "conduction": 0.7}, "peaks_that_it_adds_in_that_gap": [{"eV": -1.24, "state": "filled", "states_on_the_near_atoms": 1.8, "mostly_on": ["Hf176", "Hf171", "Hf145"]}], "bader_electrons_gained_by_the_electrode": 0.01, "bader_charges": {"Hf176": 2.35, "Hf171": 2.43, "Hf145": 2.26}, "their_changes_from_the_clean_stack": {"Hf176": -0.43, "Hf171": -0.35, "Hf145": -0.51}, "spin_on_the_near_atoms_muB": 0.0, "shift_of_the_oxide's_bands_eV_by_distance_from_that_interface": {"4 Å": 0.01, "7 Å": 0.01, "10 Å": 0.0, "13 Å": 0.0, "15 Å": 0.0}}, "r²SCAN": {"oxide_edges_nearest_the_defect_in_the_clean_stack_eV": {"valence": -4.01, "conduction": 0.57}, "those_edges_as_the_layer_of_defects_shifts_them_eV": {"valence": -4.01, "conduction": 0.57}, "peaks_that_it_adds_in_that_gap": [{"eV": -1.12, "state": "filled", "states_on_the_near_atoms": 1.7, "mostly_on": ["Hf176", "Hf171", "Hf145"]}], "bader_electrons_gained_by_the_electrode": 0.01, "bader_charges": {"Hf176": 2.31, "Hf171": 2.38, "Hf145": 2.25}, "their_changes_from_the_clean_stack": {"Hf176": -0.42, "Hf171": -0.35, "Hf145": -0.48}, "spin_on_the_near_atoms_muB": 0.0, "shift_of_the_oxide's_bands_eV_by_distance_from_that_interface": {"4 Å": 0.0, "7 Å": 0.0, "10 Å": 0.0, "13 Å": 0.0, "15 Å": 0.0}}}, "run_times": ["search of the defect's forms with the learned potential PET-MAD, 5 runs (275 to 277 atoms): 159 to 478 s each on 16 vCPUs (AMD EPYC).", "relaxation with r²SCAN (276 atoms): 187 s on 16 vCPUs (AMD EPYC).", "single point with r²SCAN, 7 runs (275 to 277 atoms): 1,720 to 3,830 s each on 32 vCPUs (AMD EPYC).", "relaxation with r²SCAN, 23 runs (275 to 277 atoms): 949 to 2,507 s each on 32 vCPUs (AMD EPYC, Intel Xeon).", "relaxations with a learned potential, and not DFT, 5 runs (275 to 277 atoms): 9 to 12 s each on one shared H100.", "single point with r²SCAN, 5 runs (275 to 277 atoms): 71 to 109 s each on one H200.", "single point with HSE06, 6 runs (275 to 277 atoms): 100 to 821 s each on one H200.", "relaxation with HSE06, 4 runs (275 to 276 atoms): 134 to 247 s each on one H200.", "single point with LAK, 6 runs (275 to 277 atoms): 1,757 to 5,927 s each on 32 vCPUs (AMD EPYC, Intel Xeon).", "survey of an interstitial's places with the learned potential PET-MAD, 2 runs (277 atoms): 99 to 151 s each on 16 vCPUs (AMD EPYC).", "single point with PBEsol, 5 runs (275 to 277 atoms): 1,761 to 3,371 s each on 32 vCPUs (AMD EPYC, Intel Xeon).", "single point with HSE06, 2 runs (275 to 277 atoms): 108 to 111 s each on one H100.", "single point with r²SCAN (276 atoms): 71 s on one H100."]}